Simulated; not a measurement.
{"formula": "Ba4PtAg", "space_group": "C2/c", "property": "electric field gradients and quadrupole couplings", "method": {"name": "r²SCAN+rVV10", "program": "dft", "known_error": "These runs use the DFT code's usual PAW data, as the ground state did."}, "notes": ["The gradients are for atoms at rest. Vzz is the tensor's principal value of largest size. A coupling is the size of eQVzz/h, for the isotope's tabulated quadrupole moment Q (Stone, IAEA, INDC(NDS)-0833, 2021). A site's number counts its element's sites in the structure's order.", "Spin–orbit coupling is left out, which can move the gradients at and beside Pt. In our tests it moved some heavy elements' by next to nothing, and Bi's in Bi₂Se₃ by over half.", "We haven't compared a gradient at Pt with measurement, so the known error doesn't cover it.", "The gradients are those of the magnetic state, whose order, uneven filling of the orbitals or slight distortion can give a site a gradient or an asymmetry that the structure's symmetry forbids. Where it makes a site's atoms differ, the largest is given. An NQR line leaves out the hyperfine field of that order, which would split it."], "caution": "Some of these results are doubtful; see the notes after them.", "values": {"sites": {"Ba1": {"Vzz_1e21_V_per_m2": 4.37, "asymmetry": 0.93, "isotope": "137Ba", "quadrupole_coupling_size_MHz": 24.9, "highest_NQR_line_MHz": 14.1}, "Ba2": {"Vzz_1e21_V_per_m2": -4.32, "asymmetry": 0.57, "isotope": "137Ba", "quadrupole_coupling_size_MHz": 24.7, "highest_NQR_line_MHz": 13.0}, "Pt": {"Vzz_1e21_V_per_m2": 1.48, "asymmetry": 0.68, "Vzz_axis": "at 47° to its shortest bond (to Ba)"}, "Ag": {"Vzz_1e21_V_per_m2": 1.74, "asymmetry": 0.32}}}, "structure": {"cell": {"a": 9.459, "b": 18.255, "c": 7.968, "beta": 125.57}, "sites": [["Ba", "8f", 0.2314, 0.1852, 0.2436], ["Ba", "8f", 0.2315, 0.0537, 0.7319], ["Pt", "4e", 0, 0.0688, 0.25], ["Ag", "4e", 0, 0.5711, 0.25]], "relaxed_in": "r²SCAN+rVV10", "starting_structure": "a calculated one from the Alexandria database"}, "ground_state": {"method": "r²SCAN+rVV10", "program": "dft", "energy_above_hull_meV_per_atom": 65, "magnetic_order": "ferromagnetic", "kind_of_order_is_decided_in_this_method": false}, "notes_on_the_results": {"notes": ["At Pt, a coarser mesh of k-points changes the gradient by 14%.", "The gradient at Pt is what is left of large parts that cancel.", "At Ba1, Ba2 and Ag, a coarser mesh of k-points may change the gradient by up to a quarter, or by 0.04 × 10²¹ V/m² where it is small.", "Where the asymmetry is near 1, Vzz's sign and axis say little.", "The remaining notes are on the crystal's structure and ground state.", "The magnetic order is undecided, since no order with opposed spins was tried. DFT often gives a metal weak moments that the real one lacks, so this one's may not be real."]}, "run_times": {"this_property": ["r²SCAN+rVV10 single point with electric field gradients (12 atoms, 384 k-points, spin-polarised): 6.7 min on 16 vCPUs (Intel Xeon).", "r²SCAN+rVV10 single point with electric field gradients on a coarser k-mesh as a check (12 atoms, 162 k-points, spin-polarised): 2.5 min on 16 vCPUs (Intel Xeon).", "Together these used 2.4 vCPU-hours."]}}